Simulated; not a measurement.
{"formula": "Ba2BiMnS5", "space_group": "Cmc2_1", "property": "electric field gradients and quadrupole couplings", "method": {"name": "r²SCAN+rVV10", "program": "dft", "known_error": "In our tests on 74 crystals, none a known magnet or with a U, 83 quadrupole couplings lay typically 10% from the measured ones, but small ones can be far off, and in four salts with nearly degenerate d orbitals Fe's Mössbauer splittings were mostly 1.6 to 3 times too large."}, "notes": ["The gradients are for atoms at rest. Vzz is the tensor's principal value of largest size. A coupling is the size of eQVzz/h, for the isotope's tabulated quadrupole moment Q (Stone, IAEA, INDC(NDS)-0833, 2021, and for Bi arXiv:2503.19488). A site's number counts its element's sites in the structure's order. The gradients are calculated with harder PAW data than usual, which can change the gradients at elements other than Bi by about a tenth.", "Spin–orbit coupling is left out, which can move the gradients at and beside Bi. In our tests it moved some heavy elements' by next to nothing, and Bi's in Bi₂Se₃ by over half.", "The gradients are those of the magnetic state, whose order, uneven filling of the orbitals or slight distortion can give a site a gradient or an asymmetry that the structure's symmetry forbids. Where it makes a site's atoms differ, the largest is given. An NQR line leaves out the hyperfine field of that order, which would split it.", "The remaining notes are on the crystal's structure and ground state.", "Without spin–orbit coupling, the gap in r²SCAN+rVV10 of a compound of Pb, Bi or Po can be far wider than the real one, as it is in PbTe and Bi₂Te₃.", "r²SCAN+rVV10 can choose the wrong magnetic order, or give one to a crystal that really has none."], "caution": "The crystal's structure or ground state is in some doubt; see the notes after the results.", "values": {"sites": {"Ba1": {"Vzz_1e21_V_per_m2": -4.63, "asymmetry": 0.4, "isotope": "137Ba", "quadrupole_coupling_size_MHz": 26.4, "highest_NQR_line_MHz": 13.6}, "Ba2": {"Vzz_1e21_V_per_m2": -3.68, "asymmetry": 0.61, "isotope": "137Ba", "quadrupole_coupling_size_MHz": 21.0, "highest_NQR_line_MHz": 11.2}, "Bi": {"Vzz_1e21_V_per_m2": -30.9, "asymmetry": 0.02, "Vzz_axis": "towards a neighbouring S", "isotope": "209Bi", "quadrupole_coupling_size_MHz": 315, "highest_NQR_line_MHz": 52.6}, "Mn": {"Vzz_1e21_V_per_m2": 8.52, "asymmetry": 0.17, "isotope": "55Mn", "quadrupole_coupling_size_MHz": 68.0, "highest_NQR_line_MHz": 20.3}, "S1": {"Vzz_1e21_V_per_m2": -3.9, "asymmetry": 0.44, "isotope": "33S", "quadrupole_coupling_size_MHz": 6.54, "highest_NQR_line_MHz": 3.37}, "S2": {"Vzz_1e21_V_per_m2": -7.06, "asymmetry": 0.65, "isotope": "33S", "quadrupole_coupling_size_MHz": 11.9, "highest_NQR_line_MHz": 6.33}, "S3": {"Vzz_1e21_V_per_m2": -2.06, "asymmetry": 0.69, "isotope": "33S", "quadrupole_coupling_size_MHz": 3.46, "highest_NQR_line_MHz": 1.86}, "S4": {"Vzz_1e21_V_per_m2": 10.1, "asymmetry": 0.16, "isotope": "33S", "quadrupole_coupling_size_MHz": 17.0, "highest_NQR_line_MHz": 8.52}, "S5": {"Vzz_1e21_V_per_m2": 12.4, "asymmetry": 0.04, "isotope": "33S", "quadrupole_coupling_size_MHz": 20.8, "highest_NQR_line_MHz": 10.4}}}, "structure": {"cell": {"a": 4.206, "b": 17.775, "c": 12.738}, "sites": [["Ba", "4a", 0, 0.1173, 0], ["Ba", "4a", 0, 0.1327, 0.3562], ["Bi", "4a", 0, 0.1993, 0.6603], ["Mn", "4a", 0, 0.4523, 0.2642], ["S", "4a", 0, 0.0198, 0.6947], ["S", "4a", 0, 0.2971, 0.0168], ["S", "4a", 0, 0.3232, 0.3167], ["S", "4a", 0, 0.3437, 0.6764], ["S", "4a", 0, 0.4932, 0.9206]], "relaxed_in": "r²SCAN+rVV10", "starting_structure": "a calculated one from the Alexandria database"}, "ground_state": {"method": "r²SCAN+rVV10", "program": "dft", "energy_above_hull_meV_per_atom": 43, "magnetic_order": "antiferromagnetic"}, "notes_on_the_results": {"notes": ["Among the atoms of Bi, Vzz lies along 2 different directions.", "By Löwdin's projections, Bi's p orbital along the axis of Vzz holds 0.76 electrons, and the two across it 0.70 each on average. These counts move charge from anions to cations, so they compare only between sites with like neighbours, and to about 0.03 electron. In our tests an imbalance of under 0.2 electron followed the gradient poorly.", "The remaining notes are on the crystal's structure and ground state.", "Against the structure on which the magnetic orders were first compared, the lowest one's relaxation shifts atoms by up to 0.09 Å.", "The ground state's band edges weren't searched for again with spin–orbit coupling, so its gap with that may be too wide."]}, "run_times": {"this_property": ["r²SCAN+rVV10 single point with electric field gradients (36 atoms, 96 k-points, spin-polarised, 800 eV cutoff): 4.8 min on 32 vCPUs (AMD EPYC).", "r²SCAN+rVV10 single point (36 atoms, 96 k-points, spin-polarised): 4.2 min on 16 vCPUs (AMD EPYC).", "Together these used 3.6 vCPU-hours."]}}